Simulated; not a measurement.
{"formula": "LaLuNi2Si4", "space_group": "Amm2", "property": "optical response and colour of a metal", "method": {"name": "r²SCAN", "program": "dft", "known_error": "In our tests on 21 metals, its reflectance near 633 nm missed the measured one by 4 percentage points in the median, but by 19 to 28 in copper, TiN and AuAl₂, and in an earlier test by 38 in VN."}, "notes": ["The spectrum is that of independent particles, without local fields or spin–orbit coupling. The free electrons' damping isn't calculated, but taken as 0.1 eV. The transitions between bands are smeared by 0.1 eV, and their lifetimes, which would smooth peaks and dips, are left out.", "A reflectance is a flat surface's at normal incidence, and the colour is that of its mirror reflection in daylight. They and ε are means over polarisations. The film is free-standing and has that mean ε, and the sunlight is AM1.5G. The sphere is far smaller than the wavelength, and a value for a range is a mean over photon energy.", "r²SCAN misplaces the f levels of La, so the transitions from or to them are unreliable.", "The lowest plasmon is taken as the first energy at which ε₁ rises through zero with an ε₂ under 2, or under 5 if that zero is sharp. The strongest peak of energy loss can lie far higher. Over 8 eV ε₁ often grazes zero, so the plasmon can be many eV wide, and another zero could have counted. Its energy hasn't been tested against measurement."], "structure": {"cell": {"a": 3.999, "b": 4.056, "c": 16.48}, "sites": [["La", "2a", 0, 0, 0], ["Lu", "2b", 0.5, 0, 0.2144], ["Ni", "2a", 0, 0, 0.7839], ["Ni", "2b", 0.5, 0, 0.4252], ["Si", "2a", 0, 0, 0.3526], ["Si", "2a", 0, 0, 0.6496], ["Si", "2b", 0.5, 0, 0.5699], ["Si", "2b", 0.5, 0, 0.8527]], "relaxed_in": "r²SCAN", "starting_structure": "a calculated one from the Open Quantum Materials Database"}, "values": {"unscreened_plasma_energy_of_free_electrons_eV": 4.47, "least_unscreened_plasma_energy_over_polarisations_eV": 3.5, "polarisation_of_plasmon_and_onset": "along a", "lowest_plasmon_eV": 16.0, "interband_onset_eV": null, "reflectance_percent": {"450 nm": 46, "550 nm": 48, "633 nm": 50, "650 nm": 50}, "permittivity_at_633_nm": {"ε1": 2.7, "ε2": 18}, "interband_ε2": {"0.5 eV": 50, "0.75 eV": 25, "1 eV": 18, "1.25 eV": 19, "1.5 eV": 17, "2 eV": 17, "3 eV": 13, "5 eV": 10}, "colour_CIELAB": {"L*": 75, "a*": 1, "b*": 2, "C*": 2}, "sunlight_absorbed_by_an_opaque_piece_percent": 46, "daylight_through_a_10_nm_film_percent": 28, "width_of_hyperbolic_range_eV": 0.0, "absorption_of_a_small_sphere_in_water_um2_per_um3": {"400 to 700 nm": 15, "700 to 1350 nm": 7.1}, "mean_interband_ε2_from_800_to_2500_nm": 23}, "ground_state": {"method": "r²SCAN", "program": "dft", "energy_above_hull_meV_per_atom": 18, "magnetic_order": "none"}, "notes_on_the_results": {"notes": ["The free electrons' plasma energy is 4.47 eV (5.0 along a, 4.8 along b and 3.5 along c). The plasmon is given for light polarised along a, where the crystal conducts best. That polarisation's ε₁ first rises through zero at 2.11 eV, but with an ε₂ of 15 that is too damped to count as a plasmon. The lowest zero that is sharp, or has little loss, is the plasmon at 16.00 eV.", "For light polarised along a, the ε₂ of the transitions between bands is already over 1 at 0.3 eV, the lowest energy that is looked at, so no onset is given. A clear window, in which it stays under 1 just above the plasmon, is looked for only where the plasmon lies under 5 eV.", "At 633 nm, by axis, ε is −1.5 + 17i along a, 4.0 + 18i along b and 5.5 + 18i along c. Depending on the polarisation, it reflects 53% along a, 48% along b and 48% along c, a contrast of 5 points.", "The absorption of a small sphere of it in water has no strong, clear peak between 0.5 and 5 eV, but rises to 46 μm² per μm³ by 5 eV. The sphere's plasmon needs ε₁ near −3.5 and a small ε₂.", "From 1.15 eV to 2.11 eV, ε₁ is negative for one polarisation and positive for another, and that is the widest of several such stretches. But to count as hyperbolic it has to be larger in size than ε₂ in both, and no such range is 0.05 eV wide. Within that stretch it comes nearest at 1.32 eV, where ε is −6.3 + 24i along a, −1.3 + 17i along b and 5.1 + 16i along c."]}, "run_times": {"this_property": ["r²SCAN single point with independent-particle optics (8 atoms, 448 k-points, 224-point k-mesh for the optics, 113 bands, k·p interpolation between the k-points): 2.3 min on 4 vCPUs (Intel Xeon)."]}}